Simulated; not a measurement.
{"title": "A matched pair for the selective deposition of Si: Si₃H₈, with no inhibitor, on bare Si and on Si₂N₂O", "precursor": "Si₃H₈ [trisilane]", "series": ["Selective deposition: each precursor, with no inhibitor, on two surfaces. The first is bare Si(100), with buckled dimers (p(2×2)), and the second is amorphous Si₂N₂O with 1.7 NH₂, 3.4 OH and 3.4 NH per nm²", "Selective deposition: Si₃H₈ [trisilane], with no inhibitor, on two surfaces. The first is bare Si(100), with buckled dimers (p(2×2)), and the second is each member in turn"], "method": "Plane-wave PAW DFT, on periodic slabs. Learned potentials quenched any glass and proposed the poses and paths, and r²SCAN+rVV10 refined the lowest, so it gives the structures, bond lengths and charges. The other functionals' energies are single points on those structures, with hybrids only where the slab has a gap. A lower pose or path may exist, and only a few sorts of first reaction were searched.", "known_errors": "Such calculations failed our test of whether they predict a measured selectivity. A kinetic rule, which we fixed beforehand, turned their energies into a call of growth on one surface, on the other, or with no selectivity. It was right for 22 of 50 published cases (44%), where always saying “no selectivity” is right for 25. Of the 25 selective cases it got 6 and had 3 backwards, and it called 9 of the other 25 selective. Where all the functionals agreed it was right for 19 of 38. On 24 further cases it got 11, as does that same guess. This tests the slabs, the energies and that rule together, and says nothing of any one energy's accuracy. The simpler comparisons of rates that are given here weren't tested themselves, and neither they nor the methods' agreement should be read as a forecast of whether or where a film grows. Each surface is one small, ideal patch, which is taken to stay as it is. A rate is that of the most reactive site that was found, however scarce, so a face with few such sites can seem as reactive as one with many. Steps, grain boundaries, dirt, later reactions, the precursor's decomposition in the gas and the growth of nuclei are left out, so a ratio of first steps' rates isn't a film's selectivity. This method's transition states missed our check against measurements: r²SCAN+rVV10 put 18 of 19, mostly of small molecules on silicon and metals, lower against the gas than experiments do, and was off by 0.38 eV on average (76% of their mean size, or 3.7 decades in a rate at 250 °C), and rev-vdW-DF2 by 0.30 eV (59%). A second check judged r²SCAN+rVV10's mean errors by pass marks that we fixed beforehand. Its measurements are mostly of small molecules, and its desorptions mostly of weakly bound ones, near 200 K. The 55 free-energy barriers to desorption from metals were 22% off, mostly too high, which passes, but is no better than guessing one value for all (rev-vdW-DF2 was 30% off, mostly too low, and misses). Without Au and Ag r²SCAN+rVV10's error is 32%, which would miss. The 31 on bare oxides and graphite were 18% off, which passes (rev-vdW-DF2 was 29% off, and misses). The 20 prefactors of desorption were 1.5 decades off, mostly too high, which only just passes, but is no better than guessing one value for all. The 16 free-energy barriers to a first reaction on metals were 26% off, mostly too low, which misses (rev-vdW-DF2 was 26% off, mostly too low, and misses). The 14 free-energy barriers to a layer's decomposition on metals were 51% off, mostly too high, which misses, and is no better than guessing one value for all (rev-vdW-DF2 was 50% off, and misses). The worst was four times too high, in a perfect layer that left its fragments no free site, and 3 more layers gave no value. The 10 chances that a precursor reacts at a collision were 4.2 decades off, too high in 8, which misses, and is no better than guessing one value for all (rev-vdW-DF2 was 4.0 decades off, too high in 8, and misses). About half of those references are our estimates from the dose that saturates a face, whereas the calculation is for its best site. The 12 chances that H₂ or CH₄ reacts at a collision with a metal were 1.6 decades off, too high in 12, which passes (rev-vdW-DF2 was 1.0 decades off, too high in 10, and passes). The 43 full layers' densities were 27% off, which misses. On metals the outcome was right for 42 of 43 molecules that react on heating, and 18 of 27 that leave whole, which misses. Another 5 of its slowest cases hadn't ended. No rate was checked for a precursor of Mo, Ru or Hf, on a native oxide, or for any precursor on a layer. The Si₂N₂O slab isn't in its lowest form. The values here count from the slab as it was prepared, unless they say otherwise.", "definitions": "Energies are electronic ones, in eV, with no zero-point term. A binding energy, a top and a reaction energy count from the surface and the molecule apart, and are negative where they lie lower. A reaction's top is its highest saddle, or what stands in for one, and its products may lie higher still. Its barrier is that top above the whole molecule's bound state, as it's given. No barrier was searched between that state and the gas or a path's start, so the desorption barrier is taken as the binding's size. A reaction's values are those of the site where its path was followed, and its product may lie lower at another. A table of the fastest reaction's rates takes each method's own fastest at each temperature. A star marks what is bound to the surface, and ·H a molecule or ligand that has taken up a hydrogen.", "rates": {"about": "Rates are by transition-state theory, from each named method's energies on r²SCAN+rVV10's structures, with a value for each temperature. The spread is the range of the methods' logarithms. rev-vdW-DF2 and optB88-vdW are close kin, so their agreement shows little. Gases are ideal, with their translation, rigid rotation, symmetry number and spin. Calculated vibrations are r²SCAN+rVV10's harmonic ones, of the whole molecule and of the surface's light atoms that it engages. A small imaginary one counts as real, and any under 50 cm⁻¹ is raised to that. Estimated vibrations come from a rule of ours, which turns a gas's rigid motions into soft vibrations and is fitted to calculated ones, so their prefactors are only typical ones. On 919 calculated states, most of them outside that fit, it misses the free energy's thermal part by 12% on average (about 13-fold in a rate at 280 °C), and by far more with bulky ligands, so it's shifted to match a like calculated state where there is one. Every site is taken to cover 0.2 nm², to match the calculated one, to ignore its neighbours and to trap each molecule that strikes it while it's empty. Desorption follows from that by detailed balance. “At once” marks a constant over kT/h, about 10¹³ s⁻¹, where this theory fails and no spread is given. A reaction's rate is how fast an unreacted site is converted for good, if that were its only reaction. A product can fall back until its by-product leaves, or until a further step uses it up, which is assumed to take a second. Only the time that a site spends unreacted is counted, so a rate can exceed that step's. The rate includes the wait for a molecule, so it can't exceed the collisions, and methods that all reach that limit may still differ on the barrier. Tunnelling, other conformers and a weakly bound molecule's free gliding are left out, so the spread isn't the whole error. These are single steps on an ideal face, and not rates of growth.", "celsius": [400, 500, 600], "pressures_Pa": {"precursor": 10}}, "surfaces": {"bare Si": {"is": "bare Si(100), with buckled dimers (p(2×2))", "note": "The p(2×2) buckling stands in for the real face's closely related c(4×2).", "slab's_band_edges_from_the_vacuum_eV": {"r²SCAN+rVV10": {"highest_filled": -5.35, "lowest_empty": -4.9}, "HSE06-D3(BJ)": {"highest_filled": -5.51, "lowest_empty": -4.7}}}, "Si₂N₂O": {"is": "amorphous Si₂N₂O with 1.7 NH₂, 3.4 OH and 3.4 NH per nm²", "note": "This is one patch of 1.2 nm² of one glass, whose sites differ from each other and from other patches'. Its top has tetrahedra that share an edge, which may be unusually reactive.", "slab's_band_edges_from_the_vacuum_eV": {"r²SCAN+rVV10": {"highest_filled": -5.58, "lowest_empty": -1.13}, "HSE06-D3(BJ)": {"highest_filled": -6.24, "lowest_empty": -1.03}}}}, "precursor_on_the_clean_surfaces": {"Si₂N₂O": {"cell": "1.18 nm², 115 atoms before the gas, 1×1 k-points and 540 eV", "whole_molecule": {"held_by": "no bond or hydrogen bond, going by distances", "shortest_distances_Å": {"its Si to the face's O": 3.11}, "binding_energy_eV": {"r²SCAN+rVV10": -0.58, "rev-vdW-DF2": -0.52, "optB88-vdW": -0.72, "HSE06-D3(BJ)": -0.73, "ωB97M-V": -0.69, "spread": "0.21 eV (36%)"}, "vibrations": "calculated", "desorption": {"log10_rate_constant_per_second": {"r²SCAN+rVV10": ["at once", "at once", "at once"], "rev-vdW-DF2": ["at once", "at once", "at once"], "optB88-vdW": [12.7, "at once", "at once"], "HSE06-D3(BJ)": [12.6, 13.2, "at once"], "ωB97M-V": [12.9, "at once", "at once"]}}}, "fastest_reaction_by_r²SCAN+rVV10_at_500_C": {"equation": "O–H* + Si₃H₈ → O–SiH(SiH₃)₂* + H₂", "sort": "exchange of its H with the face's O–H", "lengths_at_its_top_Å": {"O–H, parting": 1.08, "Si–H, parting": 1.89, "H–H, forming": 1.27, "Si–O, forming": 1.81}, "barrier_eV": {"r²SCAN+rVV10": 1.47, "rev-vdW-DF2": 1.41, "optB88-vdW": 1.48, "HSE06-D3(BJ)": 1.47, "ωB97M-V": 1.61, "spread": "0.20 eV (14%)"}, "reaction_energy_with_the_by_product_in_the_gas_eV": {"r²SCAN+rVV10": -1.04, "rev-vdW-DF2": -0.99, "optB88-vdW": -1.21, "HSE06-D3(BJ)": -1.13}, "desorption_barrier_of_the_by_product_eV": "The products lie under 0.1 eV higher apart than where the path ended, which may be a strained state.", "vibrations": "calculated", "log10_prefactor_per_second_at_500_C": 12.5}, "other_reactions": [{"equation": "O–H* + Si₃H₈ → O–SiH₂(SiH₃)* + SiH₄", "r²SCAN+rVV10": {"reaction_energy_with_the_by_product_in_the_gas_eV": -1.14}}, {"equation": "N–H* + Si₃H₈ → N–SiH(SiH₃)₂* + H₂", "r²SCAN+rVV10": {"reaction_energy_with_the_by_product_in_the_gas_eV": -0.63}}, {"equation": "N–H* + Si₃H₈ → N–SiH₂(SiH₃)* + SiH₄", "r²SCAN+rVV10": {"reaction_energy_with_the_by_product_in_the_gas_eV": -0.46}}]}}, "run_times": {"about": "Measured hours of all the calculations that this pair draws on, most of which other records share. A card is a GPU.", "programs": ["dft", "PET-MAD-S 1.6.0", "simple-dftd3 1.7"], "r²SCAN+rVV10": {"core_hours": 293.06}, "rev-vdW-DF2": {"core_hours": 9.26}, "optB88-vdW": {"core_hours": 12.76}, "HSE06-D3(BJ)": {"core_hours": 42.52}, "ωB97M-V": {"core_hours": 83.01}, "searches, and other runs": {"core_hours": 169.29, "card_hours": 0.22}}}